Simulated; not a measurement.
{"formula": "Dy2O3", "space_group": "C2/m", "property": "band gap's change with temperature", "method": {"name": "the non-adiabatic theory of Allen, Heine and Cardona, with r²SCAN's electrons and harmonic phonons from displaced atoms in a supercell", "program": "VASP 6.6.1, with our DFT code for the Born charges and the electronic permittivity; UPET 0.3.1 for the learned potentials; phonopy 4.13.0 to test the phonons; and our own scripts for the force constants, the longest polar waves and Fröhlich's estimate", "known_error": "In our tests on tetrahedral group IV, III–V and II–VI semiconductors, 12 slopes near 300 K were typically 12% off measurement, mostly too gentle, and 15 zero-point shifts 40% off (most against the values in Miglio et al., arXiv:2011.12765), mostly too large in size, but other crystals may err far more: in LiH the method missed nearly all of the gap's measured fall from 0 to 300 K."}, "notes": ["Each shift, and each change of the cell, is from the static crystal, whose atoms are at rest. A band edge's shift is positive upward in energy. The edges' wave vectors are the ground state's, and a real or warm crystal may order its valleys otherwise. Excitons, spin–orbit coupling and the phonons' anharmonicity are left out.", "The phonons were calculated in one supercell, of 90 atoms and with one wave vector for its electrons, and interpolated to a mesh of 22×22×10, with a correction for longer polar waves.", "A broadening of the levels by 20 meV leaves the polar phonons' part of the slope unsure by about 20%, and usually too steep.", "Those runs hold the 4f electrons of Dy in the core.", "Fröhlich's binding, αħω, is what the field of the polar phonons alone would give a carrier at its band edge, and is only for comparison. Its mass is the square of the mean of √m over directions and over the edge's bands, a polar phonon's energy from the edge.", "A band edge's k is in the reciprocal vectors of the cell that is given.", "The remaining notes are on the crystal's structure and ground state.", "Dy is calculated as trivalent, with its 4f electrons held in the core, so their moment and levels are left out. Its PAW file is pslibrary's, regenerated with an added f projector that was set by agreement with VASP.", "The gap in r²SCAN is usually too narrow, but the 4f levels that are left out, above all Pr's and Tb's, can really lie inside a wide gap, and make the real one narrower still."], "caution": "Some of these results are doubtful; see the notes after them.", "structure": {"cell": {"a": 13.91, "b": 3.486, "c": 8.596, "beta": 100.07}, "sites": [["Dy", "4i", 0.135, 0, 0.487], ["Dy", "4i", 0.1907, 0, 0.1373], ["Dy", "4i", 0.4669, 0, 0.1869], ["O", "2a", 0, 0, 0], ["O", "4i", 0.0287, 0, 0.6564], ["O", "4i", 0.2941, 0, 0.3764], ["O", "4i", 0.3251, 0, 0.0299], ["O", "4i", 0.3721, 0, 0.7175]], "relaxed_in": "r²SCAN", "starting_structure": "a calculated one from the Open Quantum Materials Database"}, "values": {"slope_at_300_K_meV_per_K": null, "zero_point_shift_meV": null, "shift_at_300_K_meV": null, "change_from_0_to_300_K_meV": null, "band_gap_at_300_K_in_r²SCAN_eV": null, "by_vibrations_at_a_fixed_lattice": {"slope_at_300_K_meV_per_K": -0.72, "zero_point_shift_meV": -498, "shift_at_300_K_meV": -611}, "valence_edge_at_a_fixed_lattice": {"at": "Γ", "slope_at_300_K_meV_per_K": 0.39, "zero_point_shift_meV": 270, "shift_at_300_K_meV": 330}, "conduction_edge_at_a_fixed_lattice": {"at": "the zone-boundary point k = (1, 0, 0)", "slope_at_300_K_meV_per_K": -0.34, "zero_point_shift_meV": -229, "shift_at_300_K_meV": -281}, "frohlich_coupling": {"hole": 5.1, "electron": 3.1}, "frohlich_binding_meV": {"hole": 308, "electron": 191}, "frohlich_mass_m_e": {"hole": 2.8, "electron": 1.1}, "mean_electronic_permittivity": 4.1, "mean_static_permittivity": 21.6, "mean_polar_phonon_meV": 61, "mean_phonon_meV": 37, "rms_displacement_along_one_axis_pm": {"O": {"0 K": 5.6, "300 K": 8.3}, "Dy": {"0 K": 3.0, "300 K": 6.8}}}, "measured": ["Measured on Dy2O3 (phase not stated): electronic permittivity 3.42 (optical-region permittivity, evaporated thin film, amorphous or polycrystalline).", "Measured on Dy2O3 (Ia-3): electronic permittivity 3.42 (optical region, evaporated thin film).", "Measured on Dy2O3 (phase not stated): static permittivity 14 (gate dielectric).", "Measured on Dy2O3 (Ia-3): static permittivity 14."], "ground_state": {"method": "r²SCAN", "program": "our DFT code", "energy_above_hull_meV_per_atom": 27, "band_gap_eV": 4.56, "magnetic_order_without_4f_moments": "none"}, "notes_on_the_results": {"notes": ["The thermal expansion is left out, since in the learned potential PET-OMat, which relaxes the structure in place of DFT, the crystal's phonons, averaged over its pulls and pushes, have an imaginary mode of 31i cm⁻¹.", "It may be unstable, or turn so under a slight strain, but a potential can also invent such a mode.", "Without the expansion there are no totals, and the values at a fixed lattice aren't those of a real crystal.", "Halving that mesh moves the shifts at 0 and 300 K by 15 and 20 meV, and the slope by 0.06 meV/K.", "In VASP's runs for the vibrations, the gap between the wave vectors of the ground state's edges is 4.59 eV before any shift.", "The remaining notes are on the crystal's structure and ground state.", "The crystal lies 27 meV per atom above another structure of this formula, one from the Materials Project in space group Ia-3."]}, "run_times": {"this_property": ["Our DFT code, r²SCAN single point (15 atoms, 60 k-points): 9 s on 4 vCPUs (AMD EPYC).", "Our DFT code, r²SCAN DFPT permittivity and Born charges with their ground state (15 atoms, 60 k-points, 80-point k-mesh for the field's response in a reduced basis, 192-point k-mesh for the sum of the electric susceptibility): 1.7 min on 16 vCPUs (AMD EPYC).", "The learned potential PET-OMat, relaxation, and quasi-harmonic phonons in supercells (15-atom unit cell): 5.5 min on 4 vCPUs (AMD EPYC).", "Our DFT code, r²SCAN single point with band energies, 3 runs (15 atoms, 60 k-points): from 12 s (bands at 21 k-points) to 16 s (bands at 41 k-points) on 4 vCPUs (AMD EPYC), summing to 42 s."]}}